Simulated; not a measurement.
{"formula": "NaMg2(SO3)2(OH)·H2O", "space_group": "P-1", "property": "shifts of the vibrations at Γ with pressure", "method": {"name": "harmonic modes at Γ, from force constants by displacements in r²SCAN+rVV10, in cells with 2% less and more volume, with the shape and atoms relaxed", "program": "The DFT code, with our own scripts for the modes and their slopes", "known_error": "In our tests on 14 insulators without moments, half of 62 measured slopes, all under 10 cm⁻¹ per GPa, were met within 0.4, and nine in ten within 1.1."}, "notes": ["A Grüneisen parameter is −d ln ν/d ln V, and a slope is that times the frequency over the bulk modulus, both at zero pressure and 0 K.", "In our tests, two codes' Grüneisen parameters differed by up to 0.15 for lines above 170 cm⁻¹, and mostly by up to 0.4 for those from 90 to 150, and none under 90 was compared. For a line near 90 cm⁻¹ that pressure softens fast, they were −5.9 and −4.4.", "Polar modes are taken at their transverse frequencies.", "The cell's angles change too, so the axes' changes needn't add up to the volume's.", "The remaining notes are on the crystal's structure and ground state.", "The gap in r²SCAN+rVV10 is typically 20 to 30% too narrow, by our tests."], "values": {"highest_mode_slope_cm-1_per_GPa": -24.1, "highest_mode_gruneisen_parameter": -0.3, "least_gruneisen_parameter_of_modes_from_50_cm-1": -0.44, "modes": [{"frequency_cm-1": 84, "symmetry": "Ag", "allowed_in": "Raman", "gruneisen_parameter": 2.0, "slope_cm-1_per_GPa": 3.6, "kinetic_energy_and_motion": "Na 81%, O 17%"}, {"frequency_cm-1": 84, "symmetry": "Au", "allowed_in": "infrared", "gruneisen_parameter": 0.3, "slope_cm-1_per_GPa": 0.5, "kinetic_energy_and_motion": "O 47%, Na 42%"}, {"frequency_cm-1": 108, "symmetry": "Au", "allowed_in": "infrared", "gruneisen_parameter": 0.7, "slope_cm-1_per_GPa": 1.7, "kinetic_energy_and_motion": "O 45%, Na 29%"}, {"frequency_cm-1": 112, "symmetry": "Ag", "allowed_in": "Raman", "gruneisen_parameter": 0.0, "slope_cm-1_per_GPa": 0.0, "kinetic_energy_and_motion": "O 53%, S 26%, Na 16%; shifts SO₃ groups"}, {"frequency_cm-1": 113, "symmetry": "Au", "allowed_in": "infrared", "gruneisen_parameter": 1.5, "slope_cm-1_per_GPa": 3.6, "kinetic_energy_and_motion": "O 54%, Na 23%"}, {"frequency_cm-1": 119, "symmetry": "Ag", "allowed_in": "Raman", "gruneisen_parameter": 1.5, "slope_cm-1_per_GPa": 3.9, "kinetic_energy_and_motion": "O 70%, S 16%"}, {"frequency_cm-1": 125, "symmetry": "Ag", "allowed_in": "Raman", "gruneisen_parameter": 1.0, "slope_cm-1_per_GPa": 2.7, "kinetic_energy_and_motion": "O 45%, S 33%, Mg 16%"}, {"frequency_cm-1": 137, "symmetry": "Au", "allowed_in": "infrared", "gruneisen_parameter": 1.3, "slope_cm-1_per_GPa": 4.1, "kinetic_energy_and_motion": "Na 52%, O 29%"}, {"frequency_cm-1": 140, "symmetry": "Au", "allowed_in": "infrared", "gruneisen_parameter": 1.1, "slope_cm-1_per_GPa": 3.6, "kinetic_energy_and_motion": "O 78%"}, {"frequency_cm-1": 142, "symmetry": "Ag", "allowed_in": "Raman", "gruneisen_parameter": 0.5, "slope_cm-1_per_GPa": 1.7, "kinetic_energy_and_motion": "O 69%, Na 15%"}, {"frequency_cm-1": 149, "symmetry": "Ag", "allowed_in": "Raman", "gruneisen_parameter": 0.8, "slope_cm-1_per_GPa": 2.8, "kinetic_energy_and_motion": "O 63%, S 23%; shifts SO₃ groups"}, {"frequency_cm-1": 154, "symmetry": "Ag", "allowed_in": "Raman", "gruneisen_parameter": 1.1, "slope_cm-1_per_GPa": 4.0, "kinetic_energy_and_motion": "O 63%, S 17%"}, {"frequency_cm-1": 158, "symmetry": "Au", "allowed_in": "infrared", "gruneisen_parameter": 1.7, "slope_cm-1_per_GPa": 6.1, "kinetic_energy_and_motion": "O 70%, S 17%"}, {"frequency_cm-1": 160, "symmetry": "Ag", "allowed_in": "Raman", "gruneisen_parameter": 1.3, "slope_cm-1_per_GPa": 4.5, "kinetic_energy_and_motion": "O 82%"}, {"frequency_cm-1": 169, "symmetry": "Au", "allowed_in": "infrared", "gruneisen_parameter": 0.7, "slope_cm-1_per_GPa": 2.7, "kinetic_energy_and_motion": "O 35%, Na 27%, Mg 20%"}, {"frequency_cm-1": 171, "symmetry": "Ag", "allowed_in": "Raman", "gruneisen_parameter": 1.74, "slope_cm-1_per_GPa": 6.6, "kinetic_energy_and_motion": "O 61%, Na 24%; turns SO₃ groups"}, {"frequency_cm-1": 181, "symmetry": "Au", "allowed_in": "infrared", "gruneisen_parameter": 0.37, "slope_cm-1_per_GPa": 1.5, "kinetic_energy_and_motion": "O 49%, S 21%, Mg 21%"}, {"frequency_cm-1": 191, "symmetry": "Ag", "allowed_in": "Raman", "gruneisen_parameter": 0.47, "slope_cm-1_per_GPa": 2.0, "kinetic_energy_and_motion": "O 41%, Na 33%, S 25%"}, {"frequency_cm-1": 193, "symmetry": "Au", "allowed_in": "infrared", "gruneisen_parameter": 1.02, "slope_cm-1_per_GPa": 4.4, "kinetic_energy_and_motion": "O 61%"}, {"frequency_cm-1": 204, "symmetry": "Au", "allowed_in": "infrared", "gruneisen_parameter": 0.86, "slope_cm-1_per_GPa": 3.9, "kinetic_energy_and_motion": "O 62%, Mg 25%"}, {"frequency_cm-1": 207, "symmetry": "Au", "allowed_in": "infrared", "gruneisen_parameter": 0.92, "slope_cm-1_per_GPa": 4.2, "kinetic_energy_and_motion": "O 52%, Mg 30%"}, {"frequency_cm-1": 213, "symmetry": "Ag", "allowed_in": "Raman", "gruneisen_parameter": 0.47, "slope_cm-1_per_GPa": 2.2, "kinetic_energy_and_motion": "O 49%, S 32%, Na 17%; shifts SO₃ groups"}, {"frequency_cm-1": 221, "symmetry": "Ag", "allowed_in": "Raman", "gruneisen_parameter": 1.5, "slope_cm-1_per_GPa": 7.4, "kinetic_energy_and_motion": "O 58%, S 20%, Na 18%"}, {"frequency_cm-1": 225, "symmetry": "Au", "allowed_in": "infrared", "gruneisen_parameter": 0.7, "slope_cm-1_per_GPa": 3.5, "kinetic_energy_and_motion": "O 61%, Mg 32%"}, {"frequency_cm-1": 231, "symmetry": "Ag", "allowed_in": "Raman", "gruneisen_parameter": 0.85, "slope_cm-1_per_GPa": 4.3, "kinetic_energy_and_motion": "O 73%"}, {"frequency_cm-1": 232, "symmetry": "Au", "allowed_in": "infrared", "gruneisen_parameter": 0.69, "slope_cm-1_per_GPa": 3.6, "kinetic_energy_and_motion": "O 52%, Na 24%"}, {"frequency_cm-1": 239, "symmetry": "Au", "allowed_in": "infrared", "gruneisen_parameter": 1.06, "slope_cm-1_per_GPa": 5.6, "kinetic_energy_and_motion": "O 40%, Na 27%, Mg 25%"}, {"frequency_cm-1": 241, "symmetry": "Ag", "allowed_in": "Raman", "gruneisen_parameter": 1.3, "slope_cm-1_per_GPa": 7.0, "kinetic_energy_and_motion": "O 53%, Na 31%"}, {"frequency_cm-1": 252, "symmetry": "Ag", "allowed_in": "Raman", "gruneisen_parameter": 1.19, "slope_cm-1_per_GPa": 6.7, "kinetic_energy_and_motion": "Mg 46%, O 46%"}, {"frequency_cm-1": 267, "symmetry": "Au", "allowed_in": "infrared", "gruneisen_parameter": 0.83, "slope_cm-1_per_GPa": 5.0, "kinetic_energy_and_motion": "O 44%, Mg 37%"}, {"frequency_cm-1": 271, "symmetry": "Ag", "allowed_in": "Raman", "gruneisen_parameter": 0.87, "slope_cm-1_per_GPa": 5.2, "kinetic_energy_and_motion": "O 77%; turns SO₃ groups"}, {"frequency_cm-1": 284, "symmetry": "Ag", "allowed_in": "Raman", "gruneisen_parameter": 1.6, "slope_cm-1_per_GPa": 10.1, "kinetic_energy_and_motion": "O 88%"}, {"frequency_cm-1": 288, "symmetry": "Au", "allowed_in": "infrared", "gruneisen_parameter": 1.31, "slope_cm-1_per_GPa": 8.4, "kinetic_energy_and_motion": "O 56%, Mg 28%"}, {"frequency_cm-1": 288, "symmetry": "Ag", "allowed_in": "Raman", "gruneisen_parameter": 1.56, "slope_cm-1_per_GPa": 10.0, "kinetic_energy_and_motion": "O 57%, Mg 36%"}, {"frequency_cm-1": 294, "symmetry": "Au", "allowed_in": "infrared", "gruneisen_parameter": 1.35, "slope_cm-1_per_GPa": 8.8, "kinetic_energy_and_motion": "O 65%, Mg 22%"}, {"frequency_cm-1": 300, "symmetry": "Ag", "allowed_in": "Raman", "gruneisen_parameter": 1.31, "slope_cm-1_per_GPa": 8.8, "kinetic_energy_and_motion": "O 79%; turns SO₃ groups"}, {"frequency_cm-1": 310, "symmetry": "Au", "allowed_in": "infrared", "gruneisen_parameter": 1.09, "slope_cm-1_per_GPa": 7.5, "kinetic_energy_and_motion": "Mg 55%, O 39%; stretches Mg–O"}, {"frequency_cm-1": 319, "symmetry": "Au", "allowed_in": "infrared", "gruneisen_parameter": 1.27, "slope_cm-1_per_GPa": 9.0, "kinetic_energy_and_motion": "O 55%, Mg 38%; stretches Mg–O"}, {"frequency_cm-1": 325, "symmetry": "Au", "allowed_in": "infrared", "gruneisen_parameter": 1.14, "slope_cm-1_per_GPa": 8.2, "kinetic_energy_and_motion": "O 56%, Mg 36%; stretches Mg–O"}, {"frequency_cm-1": 342, "symmetry": "Ag", "allowed_in": "Raman", "gruneisen_parameter": 0.93, "slope_cm-1_per_GPa": 7.0, "kinetic_energy_and_motion": "O 89%; shifts OH groups"}, {"frequency_cm-1": 351, "symmetry": "Au", "allowed_in": "infrared", "gruneisen_parameter": 0.61, "slope_cm-1_per_GPa": 4.8, "kinetic_energy_and_motion": "Mg 66%, O 29%; stretches Mg–O"}, {"frequency_cm-1": 364, "symmetry": "Ag", "allowed_in": "Raman", "gruneisen_parameter": 1.03, "slope_cm-1_per_GPa": 8.4, "kinetic_energy_and_motion": "O 83%; shifts OH groups"}, {"frequency_cm-1": 378, "symmetry": "Au", "allowed_in": "infrared", "gruneisen_parameter": 0.75, "slope_cm-1_per_GPa": 6.3, "kinetic_energy_and_motion": "Mg 71%, O 27%; stretches Mg–O"}, {"frequency_cm-1": 397, "symmetry": "Au", "allowed_in": "infrared", "gruneisen_parameter": 1.31, "slope_cm-1_per_GPa": 11.6, "kinetic_energy_and_motion": "O 51%, Mg 46%; stretches Mg–O"}, {"frequency_cm-1": 405, "symmetry": "Ag", "allowed_in": "Raman", "gruneisen_parameter": 0.35, "slope_cm-1_per_GPa": 3.2, "kinetic_energy_and_motion": "Mg 60%, O 32%; stretches Mg–O"}, {"frequency_cm-1": 411, "symmetry": "Au", "allowed_in": "infrared", "gruneisen_parameter": 0.44, "slope_cm-1_per_GPa": 4.0, "kinetic_energy_and_motion": "Mg 61%, O 31%; stretches Mg–O"}, {"frequency_cm-1": 422, "symmetry": "Au", "allowed_in": "infrared", "gruneisen_parameter": 1.49, "slope_cm-1_per_GPa": 14.0, "kinetic_energy_and_motion": "O 49%, Mg 46%; stretches Mg–O"}, {"frequency_cm-1": 428, "symmetry": "Ag", "allowed_in": "Raman", "gruneisen_parameter": 1.99, "slope_cm-1_per_GPa": 18.9, "kinetic_energy_and_motion": "O 57%, Mg 38%; stretches Mg–O"}, {"frequency_cm-1": 446, "symmetry": "Au", "allowed_in": "infrared", "gruneisen_parameter": 1.48, "slope_cm-1_per_GPa": 14.7, "kinetic_energy_and_motion": "O 56%, Mg 41%; stretches Mg–O"}, {"frequency_cm-1": 454, "symmetry": "Ag", "allowed_in": "Raman", "gruneisen_parameter": 1.52, "slope_cm-1_per_GPa": 15.4, "kinetic_energy_and_motion": "O 70%, Mg 26%; stretches Mg–O"}, {"frequency_cm-1": 475, "symmetry": "Ag", "allowed_in": "Raman", "gruneisen_parameter": 0.41, "slope_cm-1_per_GPa": 4.3, "kinetic_energy_and_motion": "O 85%; bends SO₃ groups"}, {"frequency_cm-1": 478, "symmetry": "Au", "allowed_in": "infrared", "gruneisen_parameter": 0.38, "slope_cm-1_per_GPa": 4.0, "kinetic_energy_and_motion": "O 84%; bends SO₃ groups"}, {"frequency_cm-1": 481, "symmetry": "Au", "allowed_in": "infrared", "gruneisen_parameter": 1.16, "slope_cm-1_per_GPa": 12.4, "kinetic_energy_and_motion": "O 55%, Mg 39%; stretches Mg–O"}, {"frequency_cm-1": 487, "symmetry": "Ag", "allowed_in": "Raman", "gruneisen_parameter": 0.43, "slope_cm-1_per_GPa": 4.7, "kinetic_energy_and_motion": "O 84%; bends SO₃ groups"}, {"frequency_cm-1": 490, "symmetry": "Au", "allowed_in": "infrared", "gruneisen_parameter": 0.43, "slope_cm-1_per_GPa": 4.6, "kinetic_energy_and_motion": "O 83%; bends SO₃ groups"}, {"frequency_cm-1": 531, "symmetry": "Ag", "allowed_in": "Raman", "gruneisen_parameter": 0.3, "slope_cm-1_per_GPa": 3.6, "kinetic_energy_and_motion": "O 88%; bends SO₃ groups"}, {"frequency_cm-1": 534, "symmetry": "Au", "allowed_in": "infrared", "gruneisen_parameter": 0.32, "slope_cm-1_per_GPa": 3.8, "kinetic_energy_and_motion": "O 87%; bends SO₃ groups"}, {"frequency_cm-1": 545, "symmetry": "Ag", "allowed_in": "Raman", "gruneisen_parameter": 0.2, "slope_cm-1_per_GPa": 2.4, "kinetic_energy_and_motion": "O 82%, S 18%; bends SO₃ groups"}, {"frequency_cm-1": 558, "symmetry": "Au", "allowed_in": "infrared", "gruneisen_parameter": 0.26, "slope_cm-1_per_GPa": 3.2, "kinetic_energy_and_motion": "O 76%, S 15%; bends SO₃ groups"}, {"frequency_cm-1": 642, "symmetry": "Au", "allowed_in": "infrared", "gruneisen_parameter": 0.14, "slope_cm-1_per_GPa": 2.1, "kinetic_energy_and_motion": "O 47%, S 26%, H 26%; bends SO₃ groups"}, {"frequency_cm-1": 646, "symmetry": "Ag", "allowed_in": "Raman", "gruneisen_parameter": 0.25, "slope_cm-1_per_GPa": 3.6, "kinetic_energy_and_motion": "O 54%, S 24%, H 21%; bends SO₃ groups"}, {"frequency_cm-1": 652, "symmetry": "Au", "allowed_in": "infrared", "gruneisen_parameter": 0.38, "slope_cm-1_per_GPa": 5.5, "kinetic_energy_and_motion": "H 69%, O 20%; turns H₂O groups"}, {"frequency_cm-1": 656, "symmetry": "Ag", "allowed_in": "Raman", "gruneisen_parameter": 0.31, "slope_cm-1_per_GPa": 4.5, "kinetic_energy_and_motion": "H 45%, O 39%"}, {"frequency_cm-1": 662, "symmetry": "Au", "allowed_in": "infrared", "gruneisen_parameter": 0.37, "slope_cm-1_per_GPa": 5.4, "kinetic_energy_and_motion": "O 71%, S 25%; bends SO₃ groups"}, {"frequency_cm-1": 664, "symmetry": "Ag", "allowed_in": "Raman", "gruneisen_parameter": 0.27, "slope_cm-1_per_GPa": 4.0, "kinetic_energy_and_motion": "O 45%, H 36%, S 19%; bends SO₃ groups"}, {"frequency_cm-1": 746, "symmetry": "Ag", "allowed_in": "Raman", "gruneisen_parameter": 0.94, "slope_cm-1_per_GPa": 15.5, "kinetic_energy_and_motion": "H 83%, O 16%; turns H₂O groups"}, {"frequency_cm-1": 746, "symmetry": "Ag", "allowed_in": "Raman", "gruneisen_parameter": 0.93, "slope_cm-1_per_GPa": 15.5, "kinetic_energy_and_motion": "H 93%"}, {"frequency_cm-1": 756, "symmetry": "Au", "allowed_in": "infrared", "gruneisen_parameter": 0.89, "slope_cm-1_per_GPa": 15.0, "kinetic_energy_and_motion": "H 91%"}, {"frequency_cm-1": 763, "symmetry": "Au", "allowed_in": "infrared", "gruneisen_parameter": 1.1, "slope_cm-1_per_GPa": 18.7, "kinetic_energy_and_motion": "H 90%; turns H₂O groups"}, {"frequency_cm-1": 884, "symmetry": "Ag", "allowed_in": "Raman", "gruneisen_parameter": 0.31, "slope_cm-1_per_GPa": 6.1, "kinetic_energy_and_motion": "O 61%, S 34%; stretches S–O antisymmetrically"}, {"frequency_cm-1": 891, "symmetry": "Au", "allowed_in": "infrared", "gruneisen_parameter": 0.27, "slope_cm-1_per_GPa": 5.3, "kinetic_energy_and_motion": "O 63%, S 33%; stretches S–O antisymmetrically"}, {"frequency_cm-1": 899, "symmetry": "Au", "allowed_in": "infrared", "gruneisen_parameter": 0.55, "slope_cm-1_per_GPa": 11.0, "kinetic_energy_and_motion": "O 45%, S 30%, H 26%; stretches S–O antisymmetrically"}, {"frequency_cm-1": 903, "symmetry": "Ag", "allowed_in": "Raman", "gruneisen_parameter": 0.7, "slope_cm-1_per_GPa": 14.1, "kinetic_energy_and_motion": "H 39%, O 37%, S 25%; stretches S–O antisymmetrically"}, {"frequency_cm-1": 909, "symmetry": "Au", "allowed_in": "infrared", "gruneisen_parameter": 0.62, "slope_cm-1_per_GPa": 12.5, "kinetic_energy_and_motion": "O 45%, S 31%, H 24%; stretches S–O antisymmetrically"}, {"frequency_cm-1": 946, "symmetry": "Ag", "allowed_in": "Raman", "gruneisen_parameter": 0.62, "slope_cm-1_per_GPa": 13.1, "kinetic_energy_and_motion": "O 41%, H 38%, S 20%; stretches S–O"}, {"frequency_cm-1": 952, "symmetry": "Ag", "allowed_in": "Raman", "gruneisen_parameter": 0.51, "slope_cm-1_per_GPa": 10.9, "kinetic_energy_and_motion": "O 51%, S 25%, H 24%; stretches S–O"}, {"frequency_cm-1": 955, "symmetry": "Au", "allowed_in": "infrared", "gruneisen_parameter": 0.25, "slope_cm-1_per_GPa": 5.3, "kinetic_energy_and_motion": "O 63%, S 28%; stretches S–O"}, {"frequency_cm-1": 964, "symmetry": "Au", "allowed_in": "infrared", "gruneisen_parameter": 0.32, "slope_cm-1_per_GPa": 6.9, "kinetic_energy_and_motion": "O 65%, S 25%; stretches S–O"}, {"frequency_cm-1": 969, "symmetry": "Ag", "allowed_in": "Raman", "gruneisen_parameter": 0.78, "slope_cm-1_per_GPa": 16.9, "kinetic_energy_and_motion": "O 43%, H 40%, S 17%; stretches S–O"}, {"frequency_cm-1": 988, "symmetry": "Au", "allowed_in": "infrared", "gruneisen_parameter": 1.06, "slope_cm-1_per_GPa": 23.3, "kinetic_energy_and_motion": "H 69%, O 21%"}, {"frequency_cm-1": 996, "symmetry": "Ag", "allowed_in": "Raman", "gruneisen_parameter": 0.5, "slope_cm-1_per_GPa": 11.1, "kinetic_energy_and_motion": "O 57%, S 27%, H 15%; stretches S–O"}, {"frequency_cm-1": 999, "symmetry": "Au", "allowed_in": "infrared", "gruneisen_parameter": 0.84, "slope_cm-1_per_GPa": 18.6, "kinetic_energy_and_motion": "H 54%, O 30%"}, {"frequency_cm-1": 1007, "symmetry": "Ag", "allowed_in": "Raman", "gruneisen_parameter": 0.63, "slope_cm-1_per_GPa": 14.1, "kinetic_energy_and_motion": "O 46%, H 35%, S 19%; stretches S–O"}, {"frequency_cm-1": 1038, "symmetry": "Au", "allowed_in": "infrared", "gruneisen_parameter": 0.3, "slope_cm-1_per_GPa": 7.0, "kinetic_energy_and_motion": "O 68%, S 29%; stretches S–O"}, {"frequency_cm-1": 1050, "symmetry": "Ag", "allowed_in": "Raman", "gruneisen_parameter": 0.29, "slope_cm-1_per_GPa": 6.8, "kinetic_energy_and_motion": "O 68%, S 28%; stretches S–O"}, {"frequency_cm-1": 1660, "symmetry": "Au", "allowed_in": "infrared", "gruneisen_parameter": -0.07, "slope_cm-1_per_GPa": -2.5, "kinetic_energy_and_motion": "H 93%; bends H₂O groups"}, {"frequency_cm-1": 1661, "symmetry": "Ag", "allowed_in": "Raman", "gruneisen_parameter": -0.06, "slope_cm-1_per_GPa": -2.4, "kinetic_energy_and_motion": "H 93%; bends H₂O groups"}, {"frequency_cm-1": 3376, "symmetry": "Ag", "allowed_in": "Raman", "gruneisen_parameter": -0.26, "slope_cm-1_per_GPa": -19.5, "kinetic_energy_and_motion": "H 95%; stretches O–H"}, {"frequency_cm-1": 3377, "symmetry": "Au", "allowed_in": "infrared", "gruneisen_parameter": -0.26, "slope_cm-1_per_GPa": -19.2, "kinetic_energy_and_motion": "H 95%; stretches O–H"}, {"frequency_cm-1": 3385, "symmetry": "Ag", "allowed_in": "Raman", "gruneisen_parameter": -0.43, "slope_cm-1_per_GPa": -32.6, "kinetic_energy_and_motion": "H 92%; stretches O–H antisymmetrically"}, {"frequency_cm-1": 3385, "symmetry": "Au", "allowed_in": "infrared", "gruneisen_parameter": -0.44, "slope_cm-1_per_GPa": -32.7, "kinetic_energy_and_motion": "H 93%; stretches O–H antisymmetrically"}, {"frequency_cm-1": 3662, "symmetry": "Au", "allowed_in": "infrared", "gruneisen_parameter": -0.3, "slope_cm-1_per_GPa": -24.1, "kinetic_energy_and_motion": "H 94%; stretches O–H"}, {"frequency_cm-1": 3665, "symmetry": "Ag", "allowed_in": "Raman", "gruneisen_parameter": -0.3, "slope_cm-1_per_GPa": -24.1, "kinetic_energy_and_motion": "H 94%; stretches O–H"}], "bulk_modulus_GPa": 45, "percent_change_of_axes_for_1_percent_of_volume": {"a": 0.2, "b": 0.45, "c": 0.2}}, "structure": {"cell": {"a": 6.278, "b": 7.675, "c": 8.815, "alpha": 100.29, "beta": 109.63, "gamma": 112.26}, "sites": [["Na", "2i", 0.0679, 0.178, 0.4141], ["Mg", "1a", 0, 0, 0], ["Mg", "1d", 0.5, 0, 0], ["Mg", "2i", 0.3186, 0.8273, 0.3102], ["H", "2i", 0.0518, 0.5567, 0.7679], ["H", "2i", 0.1167, 0.7133, 0], ["H", "2i", 0.1992, 0.4439, 0.2296], ["S", "2i", 0.2571, 0.2582, 0.7999], ["S", "2i", 0.4359, 0.6964, 0.6534], ["O", "2i", 0.0156, 0.8319, 0.3449], ["O", "2i", 0.0987, 0.5168, 0.2141], ["O", "2i", 0.2138, 0.8542, 0.0722], ["O", "2i", 0.2337, 0.0865, 0.8756], ["O", "2i", 0.2861, 0.2509, 0.2307], ["O", "2i", 0.322, 0.7466, 0.7734], ["O", "2i", 0.4054, 0.2444, 0.6977], ["O", "2i", 0.4698, 0.8596, 0.5711]], "relaxed_in": "r²SCAN+rVV10", "starting_structure": "a calculated one from the Materials Project"}, "ground_state": {"method": "r²SCAN+rVV10", "program": "dft", "energy_above_hull_meV_per_atom": 50, "magnetic_order": "none"}, "notes_on_the_results": {"notes": ["A separate calculation of its harmonic spectrum, by frozen waves, found no imaginary mode at its own wavevectors."]}, "run_times": {"this_property": ["r²SCAN+rVV10 relaxation in a fixed cell, 11 runs (32 atoms, 120 k-points): from 18 s (1 step) to 63 s (7 steps) on 16 vCPUs (AMD EPYC), summing to 7.9 min.", "r²SCAN+rVV10 finite-difference Γ-point phonons with their ground state, 3 runs (32 atoms, 36 k-points): 13 to 17 min each on 16 vCPUs (Intel Xeon), summing to 44 min.", "Together these used 14 vCPU-hours."]}}